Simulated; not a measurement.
{"formula": "CaMgSi", "space_group": "Pnma", "property": "relaxed structure and ground state", "method": {"name": "PBE", "program": "dft", "in_general": "The crystal is relaxed with density functional theory in a plane-wave PAW code, using PBE, a GGA functional, with spin. DFT starts from a learned potential's guess (PET-MAD or PET-OMat) where that lies near the starting structure, and from the starting structure too where the guess goes far. A few collinear magnetic orders are tried wherever a moment survives, and the relaxation keeps the starting symmetry unless such an order lowers it. All this is at 0 K, for perfectly ordered crystals, without zero-point energy, spin–orbit coupling, a Hubbard U or long-range dispersion forces."}, "values": {"volume_Å3_per_atom": 22.93, "density_g_per_cm3": 2.23, "formation_energy_eV_per_atom": -0.444, "band_gap_eV": 0.0, "magnetic_order": "none"}, "structure": {"cell": {"a": 7.47, "b": 4.43, "c": 8.316}, "sites": [["Ca", "4c", 0.0196, 0.25, 0.1803], ["Mg", "4c", 0.144, 0.25, 0.5632], ["Si", "4c", 0.2698, 0.25, 0.8844]], "relaxed_in": "PBE", "starting_structure": "a measured one from the Crystallography Open Database", "before_relaxation": {"space_group": "Pnma", "cell": {"a": 7.475, "b": 4.427, "c": 8.315}, "sites": [["Ca", "4c", 0.0194, 0.25, 0.1808], ["Mg", "4c", 0.1442, 0.25, 0.5638], ["Si", "4c", 0.2707, 0.25, 0.8856]]}}, "measured": ["Measured at an unlisted temperature: a = 7.475 Å, b = 4.427 Å and c = 8.315 Å (Whalen et al., Chemistry of Materials, 2010; COD 4000954). The relaxed volume is the same. In the measured cell, the relaxed fractional coordinates put every atom within 0.02 Å of its measured place."], "notes_on_the_results": {"notes": ["Relaxed CaMgSi: space group Pnma, 12 atoms in the primitive cell, 22.93 Å³ per atom, 2.23 g/cm³", "Neighbours: Ca has 5 Si (1 at 3.09, 2 at 3.14 and 2 at 3.20 Å), 6 Mg at 3.31 to 3.49 Å and 2 Ca at 3.74 Å. Mg has 4 Si (2 at 2.74 and 2 at 2.83 Å), 2 Mg at 3.26 Å and 6 Ca at 3.31 to 3.49 Å. Si has 4 Mg (2 at 2.74 and 2 at 2.83 Å) and 5 Ca (1 at 3.09, 2 at 3.14 and 2 at 3.20 Å).", "Formation energy: −0.444 eV per atom, from fcc Ca (space group Fm-3m), hcp Mg (space group P6_3/mmc) and Si (space group Fd-3m).", "Magnetism: no moments survive from a start with parallel spins.", "Band gap (PBE): none, as the valence and conduction bands overlap, by at least 0.05 eV. The density of states at the Fermi level, averaged over about 0.1 eV, is 0.04 per eV per atom."]}, "run_times": {"this_calculation": ["PBE single point, 4 runs (12 atoms): from 5 s (128 k-points, light settings) to 30 s (320 k-points) on 4 vCPUs, summing to 68 s.", "PBE relaxation (12 atoms, 144 k-points, 5 steps): 8 s on 16 vCPUs (Intel Xeon).", "PBE single point with band energies, 2 runs (12 atoms, 168 k-points): 7 s (bands at 174 k-points) and 17 s (bands at 470 k-points) on 16 vCPUs.", "PBE single point with band energies, 2 runs (12 atoms, 168 k-points): 19 s (bands at 7 k-points) and 23 s (bands at 19 k-points) on 4 vCPUs (Intel Xeon).", "Together these used 16 vCPU-minutes."]}}